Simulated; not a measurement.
{"formula": "Cs2Br5Cl12", "space_group": "C2/m", "property": "altermagnetism and spin splitting", "method": {"name": "r²SCAN+rVV10", "program": "dft", "known_error": "Its classing of a given order agreed with a second analysis for all 137 antiferromagnets in our tests, so it is as sure as the calculated order and structure."}, "notes": ["These values belong to the calculated collinear order, which may well not be the real one, and another order would have others.", "The remaining notes are on the crystal's structure and ground state.", "DFT overbinds the Cl₃⁻ ion. In our test of the free ion, Cl⁻ and Cl₂ bind by 1.07 eV in CCSD(T), but by 1.50 in r²SCAN and 1.29 in HSE06. So a crystal that holds it can seem more stable than it is, by about that difference for each ion. In our tests on three salts of Br₃⁻ and I₃⁻, which are measured from the solid halogens, r²SCAN and HSE06 differed by under 0.1 eV, against 0.6 to 0.7 for those of F₃⁻.", "r²SCAN+rVV10 can choose the wrong magnetic order, or give one to a crystal that really has none."], "caution": "The crystal's structure or ground state is in some doubt; see the notes after the results.", "structure": {"cell": {"a": 11.103, "b": 12.783, "c": 8.986, "beta": 110.83}, "sites": [["Cs", "4g", 0, 0.221, 0], ["Br", "2c", 0, 0, 0.5], ["Br", "4i", 0.0973, 0, 0.2902], ["Br", "4i", 0.406, 0, 0.1691], ["Cl", "4i", 0.2049, 0, 0.9638], ["Cl", "4i", 0.3912, 0, 0.5966], ["Cl", "8j", 0.1721, 0.2835, 0.7223], ["Cl", "8j", 0.2299, 0.3405, 0.3335]], "relaxed_in": "r²SCAN+rVV10", "starting_structure": "a calculated one from the Alexandria database"}, "values": {"is_altermagnet": false, "largest_spin_moment_within_a_sphere_μB": 0.21}, "ground_state": {"method": "r²SCAN+rVV10", "program": "dft", "energy_above_hull_meV_per_atom": 71, "magnetic_order": "antiferromagnetic"}, "notes_on_the_results": {"notes": ["In the calculated order, spins are parallel out to 2.48 Å, and opposed in all of the Br2–Br2 pairs at 4.88 Å and in none at 4.97 Å. An element's sites are numbered as they come in the structure. The real crystal's pattern can be another.", "It isn't an altermagnet, since a translation takes one spin's atoms to the other's, which makes the two spins' bands the same at every k-point. None of the orders that were searched is one.", "The remaining notes are on the crystal's structure and ground state.", "The crystal's relaxation moved far from the starting structure.", "In r²SCAN+rVV10, a gap as narrow as this crystal's is often half the real one, or less."]}}